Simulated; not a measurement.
{"formula": "ZrSe2", "space_group": "P-3m1", "property": "the gap in a hybrid whose share of exact exchange follows the crystal's screening", "method": {"name": "a dielectric-dependent hybrid, starting from the crystal as relaxed in r²SCAN+rVV10", "program": "dft", "run_in": "DD-r²SCANH with spin–orbit coupling", "in_general": "DD-r²SCANH is r²SCAN with a share 1/ε∞ of exact exchange at every range. Elements beyond Ni bring spin–orbit coupling, except beside some lanthanides. Zero-point motion, narrowing wide gaps by up to 1 eV, is omitted. Allowing for both, over 39 solids (Riemelmoser et al., 2026, Nat. Commun. 17, 8323) its mean error was 0.1 eV for gaps under 4.5 eV and 0.4 above. HSE06 rivals it only below 2 eV. The DFT code gives the permittivity and the levels, and our own scripts find the band edges among them.", "caveats": ["This hybrid has no fitted number, but its authors chose r²SCAN as its base by agreement with measured band gaps, and this crystal may have been among those compared."]}, "caution": "Some of these results are doubtful; see the notes after them.", "structure": {"cell": {"a": 3.788, "c": 6.183}, "sites": [["Zr", "1a", 0, 0, 0], ["Se", "2d", "1/3", "2/3", 0.2537]], "relaxed_in": "r²SCAN+rVV10", "starting_structure": "a calculated one from the Materials Project"}, "values": {"band_gap_by_DD-r²SCANH_in_eV": 0.91, "excess_of_the_least_direct_gap_over_the_band_gap_by_DD-r²SCANH_in_eV": 0.76, "electronic_permittivity_by_r²SCAN": 10.63}, "notes_on_the_results": {"notes": ["The DFT code calculated the crystal as relaxed in r²SCAN+rVV10, with no atom moved, in the dielectric-dependent hybrid DD-r²SCANH, which here is r²SCAN with 9.4% exact exchange at every range.", "That share is the inverse of the electronic permittivity, which by perturbation theory in r²SCAN is 10.6, the mean of the principal values 6.5, 12.7 and 12.7. One share is a rough description of screening that differs so much by direction.", "Band gap in DD-r²SCANH, with spin–orbit coupling: 0.91 eV, indirect, from Γ to L. The least direct gap is 1.68 eV, at Γ. Without the coupling the band gap is 1.06 eV."]}, "run_times": {"this_calculation": ["r²SCAN DFPT permittivity and Born charges with their ground state (3 atoms, 320 k-points, 1,568-point k-mesh for the field's response in a reduced basis): 4.8 min on 4 vCPUs (Intel Xeon).", "r²SCAN-based global hybrid single point (3 atoms, 240 k-points): 8 s on 16 vCPUs (AMD EPYC).", "r²SCAN-based global hybrid single point with band energies (3 atoms, 240 k-points, bands at 4 k-points): 15 s on 16 vCPUs (AMD EPYC).", "r²SCAN+SOC single point with band energies (3 atoms, 196 k-points, with a search for the band edges over many further k-points): 45 s on 4 vCPUs (Intel Xeon).", "r²SCAN-based global hybrid+SOC single point with band energies (3 atoms, 240 k-points, bands at 1 k-point): 61 s on 16 vCPUs (AMD EPYC).", "Together these used 45 vCPU-minutes."]}}